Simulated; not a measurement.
{"series": "dissociative adsorption, as the crystal changes (reaction: Al(CH₃)₃(g) → Al(CH₃)₂* + CH₃*; face: (001)-2×4 with mixed dimers; cover of the other sites: none; site: the two atoms of one dimer)", "what_changes": "the crystal", "about": "These values are gathered from the members' own records, and the series may have further members that aren't given here. A pair of members is compared in the methods that have both. The methods disagree on it if two put it in opposite orders, each by more than any stated margin, and it's otherwise too close to tell if one is within that margin. Signs are counted likewise. A percentage is null where the mean size is within the margin. Agreement between methods doesn't show that they're right.", "quantities": [{"quantity": "the adsorption energy, in eV", "methods_and_checks": ["Plane-wave PAW DFT on slabs in the DFT code, with no zero-point terms. A learned potential proposed the structures, r²SCAN+rVV10 converged them, and any other method is a single point on those. This sort of step missed our check against measurements. Against 3 measured activation energies of hydrides' and HCl's sticking on Si(001) and Ge(001), with zero-point terms added and the lowest of our mechanisms for each, r²SCAN+rVV10 was off by 0.33 eV on average (98% of their mean size), and too low in each. On the same structures the error was 0.26 eV (77%) in HSE06-D3(BJ), 0.21 eV (62%) in rev-vdW-DF2, 0.19 eV (57%) in RPBE. An apparent activation energy of sticking is only a rough measure of the saddle's energy from the gas. RPBE has no dispersion term, so can put a state that dispersion binds, as it does a large adsorbed molecule, far too high. The methods' agreement is therefore also counted without it."], "members": [{"member": "GaP, at the two atoms of one dimer (bare Ga and bare P)", "r²SCAN+rVV10": -1.4, "HSE06-D3(BJ)": -1.49, "rev-vdW-DF2": -1.1, "RPBE": -0.54, "ωB97M-V": -1.35}, {"member": "InP, at the two atoms of one dimer (bare In and bare P)", "r²SCAN+rVV10": -1.17, "HSE06-D3(BJ)": -1.26, "rev-vdW-DF2": -0.89, "RPBE": -0.36, "ωB97M-V": -1.15}], "agreement": {"margin": 0.03, "all methods but RPBE": {"on_each_member's_sign": {"agree": 2, "disagree": 0}, "on_each_pair's_order": {"agree": 1, "disagree": 0}}, "all methods": {"on_each_member's_sign": {"agree": 2, "disagree": 0}, "on_each_pair's_order": {"agree": 1, "disagree": 0}}, "HSE06-D3(BJ) against r²SCAN+rVV10": {"on_each_member's_sign": {"agree": 2, "disagree": 0}, "on_each_pair's_order": {"agree": 1, "disagree": 0}, "mean_difference": -0.09, "mean_absolute_difference_as_percent_of_the_mean_size": 7.0, "mean_absolute_difference_in_changes_between_members_as_percent_of_their_mean_size": 0.0}, "rev-vdW-DF2 against r²SCAN+rVV10": {"on_each_member's_sign": {"agree": 2, "disagree": 0}, "on_each_pair's_order": {"agree": 1, "disagree": 0}, "mean_difference": 0.29, "mean_absolute_difference_as_percent_of_the_mean_size": 22.6, "mean_absolute_difference_in_changes_between_members_as_percent_of_their_mean_size": 8.7}, "ωB97M-V against r²SCAN+rVV10": {"on_each_member's_sign": {"agree": 2, "disagree": 0}, "on_each_pair's_order": {"agree": 1, "disagree": 0}, "mean_difference": 0.035, "mean_absolute_difference_as_percent_of_the_mean_size": 2.7, "mean_absolute_difference_in_changes_between_members_as_percent_of_their_mean_size": 13.0}, "RPBE against r²SCAN+rVV10": {"on_each_member's_sign": {"agree": 2, "disagree": 0}, "on_each_pair's_order": {"agree": 1, "disagree": 0}, "mean_difference": 0.835, "mean_absolute_difference_as_percent_of_the_mean_size": 65.0, "mean_absolute_difference_in_changes_between_members_as_percent_of_their_mean_size": 21.7}}}, {"quantity": "the reaction energy, in eV", "methods_and_checks": ["Plane-wave PAW DFT on slabs in the DFT code, with no zero-point terms. A learned potential proposed the structures, r²SCAN+rVV10 converged them, and any other method is a single point on those. This sort of step missed our check against measurements. Against 3 measured activation energies of hydrides' and HCl's sticking on Si(001) and Ge(001), with zero-point terms added and the lowest of our mechanisms for each, r²SCAN+rVV10 was off by 0.33 eV on average (98% of their mean size), and too low in each. On the same structures the error was 0.26 eV (77%) in HSE06-D3(BJ), 0.21 eV (62%) in rev-vdW-DF2, 0.19 eV (57%) in RPBE. An apparent activation energy of sticking is only a rough measure of the saddle's energy from the gas. RPBE has no dispersion term, so can put a state that dispersion binds, as it does a large adsorbed molecule, far too high. The methods' agreement is therefore also counted without it."], "members": [{"member": "GaP, at the two atoms of one dimer (bare Ga and bare P)", "r²SCAN+rVV10": -1.36, "HSE06-D3(BJ)": -1.52, "rev-vdW-DF2": -1.19, "RPBE": -0.59, "ωB97M-V": -1.37}, {"member": "InP, at the two atoms of one dimer (bare In and bare P)", "r²SCAN+rVV10": -1.08, "HSE06-D3(BJ)": -1.2, "rev-vdW-DF2": -0.88, "RPBE": -0.41, "ωB97M-V": -1.11}], "agreement": {"margin": 0.03, "all methods but RPBE": {"on_each_member's_sign": {"agree": 2, "disagree": 0}, "on_each_pair's_order": {"agree": 1, "disagree": 0}}, "all methods": {"on_each_member's_sign": {"agree": 2, "disagree": 0}, "on_each_pair's_order": {"agree": 1, "disagree": 0}}, "HSE06-D3(BJ) against r²SCAN+rVV10": {"on_each_member's_sign": {"agree": 2, "disagree": 0}, "on_each_pair's_order": {"agree": 1, "disagree": 0}, "mean_difference": -0.14, "mean_absolute_difference_as_percent_of_the_mean_size": 11.5, "mean_absolute_difference_in_changes_between_members_as_percent_of_their_mean_size": 14.3}, "rev-vdW-DF2 against r²SCAN+rVV10": {"on_each_member's_sign": {"agree": 2, "disagree": 0}, "on_each_pair's_order": {"agree": 1, "disagree": 0}, "mean_difference": 0.185, "mean_absolute_difference_as_percent_of_the_mean_size": 15.2, "mean_absolute_difference_in_changes_between_members_as_percent_of_their_mean_size": 10.7}, "ωB97M-V against r²SCAN+rVV10": {"on_each_member's_sign": {"agree": 2, "disagree": 0}, "on_each_pair's_order": {"agree": 1, "disagree": 0}, "mean_difference": -0.02, "mean_absolute_difference_as_percent_of_the_mean_size": 1.6, "mean_absolute_difference_in_changes_between_members_as_percent_of_their_mean_size": 7.1}, "RPBE against r²SCAN+rVV10": {"on_each_member's_sign": {"agree": 2, "disagree": 0}, "on_each_pair's_order": {"agree": 1, "disagree": 0}, "mean_difference": 0.72, "mean_absolute_difference_as_percent_of_the_mean_size": 59.0, "mean_absolute_difference_in_changes_between_members_as_percent_of_their_mean_size": 35.7}}}]}